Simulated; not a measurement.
{"subject": "A step of wet etching: the Ge–H bond of Ge(SiH₃)₂F–H, attacked in water by water, with 3 further water molecules", "context": "The cluster is a free molecule that stands for one site of SiGe, with no lattice to hold it. The etchant is met in rinses and every aqueous bath. Clusters and etchants are crossed systematically, so this needn't be a workable etch, and one step's rate isn't a film's etch rate.", "cluster_smiles": "[F][Ge:1]([SiH3])([SiH3])[H:2]", "etchant_smiles": "[OH2:3]", "numbered_atoms": "1 is the centre, 2 leaves it, and 3 or an atom like it attacks. Protons on N, O, S and halogens are free to move, so the names are of the starting forms.", "total_charge": 0, "method": {"search": "A learned potential (OrbMol-v2), with a correction for the solvent that we fitted to DFT, searched at random for the complexes, intermediates and saddles, with protons passing directly or by way of the other molecules. It kept only paths on which the named etchant breaks the named bond, though a water may bind the centre too, and which leave the cluster's other bonds whole. So an attack by another of the molecules, on another bond or on a capping group may be faster. Most of that search ran on a quicker network that we taught to copy the potential, which then refined the lowest. All structures are closed shells, so no path by way of radicals, or of the solid's own electrons and holes, was searched.", "structures_and_vibrations": "B3LYP-D4 in PySCF, in a C-PCM continuum of water with SMD's radii (but at least 2 Å for metals), then converged the lowest candidates, followed each saddle downhill to both its ends by relaxations in short steps, and gave the vibrations, by differences of its forces. Its basis is def2-SVP on H to F, and def2-TZVP on heavier atoms without the main groups' f functions, with diffuse functions on N, chalcogens and halogens. Every structure, vibration and energy here is from DFT or beyond. ", "energies": "Final energies are single points by PySCF, in the def2-TZVPD basis with density fitting, in SMD's continuum of water at 25 °C, with SMD18's radii for Br and I and at least 2 Å for each metal. Elements past Kr have def2's scalar-relativistic core potentials, and there is no other relativity, no spin–orbit coupling and no counterpoise correction. The second continuum is C-PCM, with 1.2 times the van der Waals radii (1.32 Å for H, and at least 2.4 Å for metals) and no surface tensions. The values in a vacuum are on the same structures. There most ions with two or more negative charges don't bind their last electrons, which only the basis holds in. CCSD(T) is a composite estimate of its basis limit in a vacuum, with ωB97M-V's solvation energy added: Hartree–Fock in quadruple zeta, MP2's correlation extrapolated from triple and quadruple zeta (both by PySCF), and Psi4's DLPNO-CCSD(T) less its local MP2 in triple zeta, with its normal cut-offs, but for a tight one on pairs and looser ones on triples. The bases are jun-cc-pV(n+d)Z for H, B to F and Al to Cl, cc-pwCVnZ for the d block, and aug-cc-pwCVnZ less its highest diffuse shell for the heavier p block, with core potentials from Cu on. The d block's outer cores and the heavier p block's d shells are correlated, and other cores are frozen. On 14 small reactions of ours, the local approximation was 0.014 eV (0.6% of their mean size) from canonical CCSD(T) on average, and at most 0.04 eV (3%), and bound every complex a little too weakly.", "charges_and_bond_orders": "Charges, Wiberg's bond orders (both in intrinsic atomic orbitals) and frontier levels are ωB97M-V's in SMD. Atoms are numbered by their lines in that point's own structure, and angles are in degrees.", "free_energies": "A free energy adds to each method's energy the zero-point and thermal terms of a rigid rotor and harmonic oscillator, with Grimme's free-rotor entropy for soft modes, at 1 mol/L. Each state is the lowest arrangement that was found for it, with no symmetry number or entropy of conformers, so values are for one bond. Changes of conformer and of hydrogen bonds, the moves of protons away from an intermediate's centre or within the reactants' and products' complexes, and a metal's uptake of water are all taken to be fast.", "barriers_and_rates": "The barrier is the largest rise in free energy along the path, from the separate reactants, their complex, or any intermediate that is reached before that rise's top. B3LYP-D4, with estimated thermal terms, judges which minima off the path are so reached. But where such a minimum seemed deep enough to raise the barrier, and its way in lay within about 30 kJ/mol of that top, ωB97M-V at 25 °C settles it for all methods. Every method's barrier is along the path that is lowest by ωB97M-V, which needn't be its own lowest. Rates are Eyring's, with no tunnelling or recrossing. The continuum is that of pure water at 25 °C at every temperature, which is a rough stand-in for a hot or concentrated bath, and its own entropy is counted in the energy. Bringing molecules together costs a gas's entropy here, so a barrier from the separate reactants probably grows too fast with temperature, by roughly 15 kJ/mol in 100 K, and these rates give no reliable activation energy."}, "known_errors": "These calculations missed their check against measurements, in every method. On 31 measured rates of molecules in water, ωB97M-V's barriers are 13 kJ/mol (17%) off on average, which is over a hundredfold in rate. It orders 49 of 53 clearly different pairs of molecules' rates rightly, but its differences are about as far off as the measured ones are large. Against 19 etch rates of Si, Ge and their compounds, each taken as one site's barrier, it's 27 kJ/mol (30%) off, and orders only 16 of 21 clear pairs rightly, so it doesn't predict selectivities. Its 22 activation energies are 30 kJ/mol (51%) too low on average. No molecule tested an oxidation, fluoride's attack on Si, or any bond of Si or Ge but Si–O, and nothing tested HfO₂, ZrO₂, a low-k film or any III–V compound but AlN. For bonds of Ge, ωB97M-V rightly makes SiGe slower than Si in TMAH, but with a barrier 40 kJ/mol (46%) too high. That of Ge in H₂O₂ is 57 (83%) too high, which wrongly makes it slower than Si there, though it really etches far faster. In our own tests, three new searches in place of the one, with an earlier and less thorough way of following them up, moved 102 barriers by 4 kJ/mol (6%) on average, 13 of them by over 10, and by at most 26. Converging and vibrating the structures again in a triple-zeta basis on every atom moved 21 smaller cases' barriers by 1.2 kJ/mol (1.4%) on average, and by at most 4. The forces leave out the grid's response. Adding it, on a finer grid, moved 34 structures' free energies by 0.3 kJ/mol on average (0.4% of a typical barrier), and by at most 3.", "separate_reactants": {"about": "The zero of every level is the cluster alone at 1 mol/L, and the etchant together with its waters at 13.8 mol/L, which is pure water's 55.3 shared among such clusters, each in the continuum.", "cluster": {"centre": "Ge2", "centre's_charge": 0.55, "centre's_neighbours": [{"atoms": "Ge2–H5", "group": "H, which leaves", "length_ang": 1.543, "bond_order": 0.94, "charge": -0.08}, {"atoms": "Ge2–F1", "group": "F", "length_ang": 1.828, "bond_order": 0.58, "charge": -0.61, "hydrogen_bonds_accepted": 0, "angle_from_the_leaving_atom": 102}, {"atoms": "Ge2–Si3", "group": "SiH₃", "length_ang": 2.4, "bond_order": 0.97, "charge": 0.44, "angle_from_the_leaving_atom": 113}, {"atoms": "Ge2–Si4", "group": "SiH₃", "length_ang": 2.4, "bond_order": 0.97, "charge": 0.44, "angle_from_the_leaving_atom": 113}], "highest_filled_eV": -9.676, "lowest_empty_eV": 0.758}, "etchant_with_its_waters": {"molecules": "4 H₂O", "highest_filled_eV": -11.552}}, "mechanism": "associative: the centre takes a new group, and the bond breaks afterwards", "lowest_path_found": [{"point": "the reactants' complex", "molecules": "GeSi₂H₇F + 4 H₂O", "free_energy_at_25_C_kJ_per_mol": {"ωB97M-V": 16.0, "PBE0-D3(BJ)": 17.9, "r²SCAN-D4": 16.3, "LC-ωPBE-D3(BJ)": 16.8, "ωB97M-V in C-PCM": 17.4}, "energy_without_thermal_terms_by_ωB97M-V_kJ_per_mol": -30.8, "centre": "Ge2", "centre's_charge": 0.53, "centre's_neighbours": [{"atoms": "Ge2–H5", "group": "H, which leaves", "length_ang": 1.539, "bond_order": 0.94, "charge": -0.08}, {"atoms": "Ge2–F1", "group": "F", "length_ang": 1.859, "bond_order": 0.52, "charge": -0.64, "hydrogen_bonds_accepted": 0, "angle_from_the_leaving_atom": 99}, {"atoms": "Ge2–Si3", "group": "SiH₃", "length_ang": 2.397, "bond_order": 0.97, "charge": 0.43, "angle_from_the_leaving_atom": 116}, {"atoms": "Ge2–Si4", "group": "SiH₃", "length_ang": 2.396, "bond_order": 0.97, "charge": 0.43, "angle_from_the_leaving_atom": 116}]}, {"point": "held point 1", "what": "No lower saddle was found for this part, in which Ge2–O9 forms. In its place this is the structure relaxed with Ge2–O9 held apart, from which DFT falls to the bonded side when it's let go.", "force_left_on_that_bond_eV_per_ang": 0.07, "free_energy_at_25_C_kJ_per_mol": {"ωB97M-V": 23.6, "PBE0-D3(BJ)": 27.7, "r²SCAN-D4": 25.7, "LC-ωPBE-D3(BJ)": 25.0, "ωB97M-V in C-PCM": 28.6}, "energy_without_thermal_terms_by_ωB97M-V_kJ_per_mol": -19.4, "centre": "Ge2", "centre's_charge": 0.52, "centre's_neighbours": [{"atoms": "Ge2–H5", "group": "H, which leaves", "length_ang": 1.546, "bond_order": 0.95, "charge": -0.07}, {"atoms": "Ge2–F1", "group": "F", "length_ang": 1.853, "bond_order": 0.54, "charge": -0.59, "hydrogen_bonds_accepted": 1, "angle_from_the_leaving_atom": 101}, {"atoms": "Ge2–Si3", "group": "SiH₃", "length_ang": 2.402, "bond_order": 0.97, "charge": 0.45, "angle_from_the_leaving_atom": 112}, {"atoms": "Ge2–Si4", "group": "SiH₃", "length_ang": 2.4, "bond_order": 0.97, "charge": 0.44, "angle_from_the_leaving_atom": 112}, {"atoms": "Ge2–O9", "group": "OH₂", "length_ang": 3.458, "bond_order": 0, "charge": -0.82, "hydrogen_bonds_accepted": 0, "angle_from_the_leaving_atom": 100}]}, {"point": "intermediate 1", "what": "an adduct", "molecules": "GeSi₂H₉OF + 3 H₂O", "free_energy_at_25_C_kJ_per_mol": {"ωB97M-V": 14.0, "PBE0-D3(BJ)": 19.1, "r²SCAN-D4": 15.2, "LC-ωPBE-D3(BJ)": 15.8, "ωB97M-V in C-PCM": 14.1}, "energy_without_thermal_terms_by_ωB97M-V_kJ_per_mol": -31.5, "centre": "Ge2", "centre's_charge": 0.5, "centre's_neighbours": [{"atoms": "Ge2–H5", "group": "H, which leaves", "length_ang": 1.535, "bond_order": 0.94, "charge": -0.08}, {"atoms": "Ge2–F1", "group": "F", "length_ang": 1.899, "bond_order": 0.47, "charge": -0.62, "hydrogen_bonds_accepted": 1, "angle_from_the_leaving_atom": 96}, {"atoms": "Ge2–Si3", "group": "SiH₃", "length_ang": 2.394, "bond_order": 0.97, "charge": 0.43, "angle_from_the_leaving_atom": 118}, {"atoms": "Ge2–Si4", "group": "SiH₃", "length_ang": 2.391, "bond_order": 0.97, "charge": 0.45, "angle_from_the_leaving_atom": 116}, {"atoms": "Ge2–O8", "group": "OH₂", "length_ang": 2.507, "bond_order": 0.16, "charge": -0.76, "hydrogen_bonds_accepted": 0, "angle_from_the_leaving_atom": 78}], "imaginary_modes_counted_as_real_per_cm": ["32i"]}, {"point": "saddle 1", "what": "Between the two ends of its descents, Ge2–H5 breaks, H17 moves from O6 to H5, H18 moves from O9 to O7, H20 moves from O7 to O8 and H21 moves from O8 to O6.", "unstable_mode_per_cm": "914i", "that_mode_mostly_changes": ["H5–H17", "O6–H17"], "free_energy_at_25_C_kJ_per_mol": {"ωB97M-V": 135.5, "PBE0-D3(BJ)": 121.9, "r²SCAN-D4": 108.9, "LC-ωPBE-D3(BJ)": 134.5, "ωB97M-V in C-PCM": 144.7}, "energy_without_thermal_terms_by_ωB97M-V_kJ_per_mol": 99.8, "centre": "Ge2", "centre's_charge": 0.74, "centre's_neighbours": [{"atoms": "Ge2–H5", "group": "H, which leaves", "length_ang": 1.842, "bond_order": 0.43, "charge": -0.28}, {"atoms": "Ge2–F1", "group": "F", "length_ang": 1.938, "bond_order": 0.4, "charge": -0.69, "hydrogen_bonds_accepted": 0, "angle_from_the_leaving_atom": 174}, {"atoms": "Ge2–Si3", "group": "SiH₃", "length_ang": 2.399, "bond_order": 0.94, "charge": 0.41, "angle_from_the_leaving_atom": 94}, {"atoms": "Ge2–Si4", "group": "SiH₃", "length_ang": 2.395, "bond_order": 0.94, "charge": 0.43, "angle_from_the_leaving_atom": 86}, {"atoms": "Ge2–O9", "group": "OH", "length_ang": 1.855, "bond_order": 0.68, "charge": -0.84, "hydrogen_bonds_accepted": 1, "angle_from_the_leaving_atom": 88}], "other_changing_bonds": [{"atoms": "H5–H17", "length_ang": 1.08, "bond_order": 0.32}, {"atoms": "O6–H17", "length_ang": 1.155, "bond_order": 0.49}, {"atoms": "O6–H21", "length_ang": 1.04, "bond_order": 0.63}, {"atoms": "O8–H21", "length_ang": 1.503, "bond_order": 0.21}]}, {"point": "the products' complex", "molecules": "GeSi₂H₇OF + H₂ + 3 H₂O", "free_energy_at_25_C_kJ_per_mol": {"ωB97M-V": 3.1, "PBE0-D3(BJ)": 8.0, "r²SCAN-D4": -1.6, "LC-ωPBE-D3(BJ)": 5.7, "ωB97M-V in C-PCM": 4.8}, "energy_without_thermal_terms_by_ωB97M-V_kJ_per_mol": -20.4, "centre": "Ge2", "centre's_charge": 0.9, "centre's_neighbours": [{"atoms": "Ge2–H5", "group": "H₂, which leaves", "length_ang": 3.657, "bond_order": 0, "charge": 0.01}, {"atoms": "Ge2–F1", "group": "F", "length_ang": 1.822, "bond_order": 0.57, "charge": -0.61, "hydrogen_bonds_accepted": 0}, {"atoms": "Ge2–Si3", "group": "SiH₃", "length_ang": 2.404, "bond_order": 0.95, "charge": 0.43}, {"atoms": "Ge2–Si4", "group": "SiH₃", "length_ang": 2.41, "bond_order": 0.94, "charge": 0.41}, {"atoms": "Ge2–O6", "group": "OH", "length_ang": 1.81, "bond_order": 0.79, "charge": -0.85, "hydrogen_bonds_accepted": 1}], "imaginary_modes_counted_as_real_per_cm": ["14i"]}], "barrier": {"at_25_C_kJ_per_mol": {"ωB97M-V": 135.5, "PBE0-D3(BJ)": 121.9, "r²SCAN-D4": 108.9, "LC-ωPBE-D3(BJ)": 134.5, "ωB97M-V in C-PCM": 144.7}, "range_over_the_methods_kJ_per_mol": 35.8, "that_range_as_percent_of_ωB97M-V's_barrier": 26, "by_ωB97M-V_it_runs": "from the separate reactants to saddle 1", "its_parts_by_ωB97M-V_kJ_per_mol": {"energy_in_a_vacuum": 140.6, "the_continuum": -40.7, "zero_point_energy": -9.6, "thermal_enthalpy": -1.1, "minus_T_times_entropy": 46.3}, "the_same_rise_by_the_structures'_B3LYP-D4_kJ_per_mol": 133.9}, "rates": [{"celsius": 25, "barrier_by_ωB97M-V_kJ_per_mol": 135.5, "log10_of_the_rate_per_second_in_pure_water": {"ωB97M-V": -10.9, "PBE0-D3(BJ)": -8.6, "r²SCAN-D4": -6.3, "LC-ωPBE-D3(BJ)": -10.8, "ωB97M-V in C-PCM": -12.6}}, {"celsius": 80, "barrier_by_ωB97M-V_kJ_per_mol": 144.6, "log10_of_the_rate_per_second_in_pure_water": {"ωB97M-V": -8.5, "PBE0-D3(BJ)": -6.5, "r²SCAN-D4": -4.6, "LC-ωPBE-D3(BJ)": -8.4, "ωB97M-V in C-PCM": -9.9}}, {"celsius": 160, "barrier_by_ωB97M-V_kJ_per_mol": 158.0, "log10_of_the_rate_per_second_in_pure_water": {"ωB97M-V": -6.1, "PBE0-D3(BJ)": -4.5, "r²SCAN-D4": -2.9, "LC-ωPBE-D3(BJ)": -6.0, "ωB97M-V in C-PCM": -7.2}}], "net_reaction": {"about": "That bond's reaction with the neutral reagent, between separate molecules in the continuum with no explicit water, each at 1 mol/L but for water, which is pure. Against eight measured equilibria, ωB97M-V's net reactions are 28 kJ/mol (109%) too favourable for the four in which HF replaces a borate's OH, and 6 (47%) off on average for the rest.", "smiles": "O + [F][GeH]([SiH3])[SiH3] >> [H][H] + [OH][Ge]([F])([SiH3])[SiH3]", "free_energy_at_25_C_kJ_per_mol": {"ωB97M-V": -14.7, "PBE0-D3(BJ)": -8.6, "r²SCAN-D4": -20.9, "LC-ωPBE-D3(BJ)": -10.0, "CCSD(T)": -11.8, "ωB97M-V in C-PCM": -20.2}, "energy_without_thermal_terms_by_ωB97M-V_kJ_per_mol": -3.2}, "other_saddles_or_held_points": {"about": "These are the structures' own B3LYP-D4 energies, with no thermal terms, above the reactants' complex. None is on the paths above.", "list": [{"between": ["the reactants' complex", "an adduct"], "is_a_saddle": true, "energy_kJ_per_mol": 59.9, "changing_bonds_ang": ["Ge–O 2.06", "O–H 1.03", "O–H 1.34", "O–H 1.54", "O–H 1.11"]}, {"between": ["the products' complex", "a side reaction's product"], "is_a_saddle": true, "energy_kJ_per_mol": 126.3, "changing_bonds_ang": ["F–Ge 1.93", "Ge–H 1.91", "H–H 1.08", "O–H 1.16"]}, {"between": ["the reactants' complex", "the products' complex"], "is_a_saddle": true, "energy_kJ_per_mol": 135.0, "changing_bonds_ang": ["Ge–H 1.84", "H–H 1.10", "O–H 1.53", "O–H 1.14", "O–H 1.03"]}]}, "starts_in_the_search": 9619, "series": ["Ge–H, with F or SiH₃ on the centre, in which what changes is the number of SiH₃ groups on the centre", "MF–H with two M′H₃ groups, in which what changes is the elements M and M′", "Ge(SiH₃)₂F–H with each etchant"], "structures_ang": {"the separate cluster": ["F 0.596 1.262 1.835", "Ge -0.312 0.714 0.346", "Si 1.343 0.809 -1.389", "Si -1.182 -1.435 0.966", "H -1.403 1.798 0.210", "H 0.710 0.418 -2.673", "H 1.881 2.188 -1.490", "H 2.442 -0.135 -1.065", "H -2.054 -1.297 2.159", "H -0.053 -2.347 1.273", "H -1.967 -1.975 -0.172"], "the reactants' complex": ["F 0.905 -3.676 -1.537", "Ge 0.867 -1.871 -1.095", "Si -1.422 -1.608 -0.436", "Si 2.570 -1.740 0.585", "H 1.243 -1.284 -2.468", "O 0.835 0.739 -0.614", "O -1.379 2.171 -1.470", "O 0.319 1.450 1.932", "O -2.168 2.310 1.166", "H -2.045 -2.950 -0.306", "H -2.171 -0.822 -1.448", "H -1.490 -0.914 0.873", "H 3.624 -0.776 0.177", "H 3.185 -3.077 0.790", "H 1.966 -1.285 1.863", "H 1.662 1.147 -0.913", "H -2.367 3.231 1.390", "H -0.568 1.640 -1.282", "H -1.946 1.584 -1.992", "H 0.226 0.653 2.476", "H -0.605 1.766 1.771", "H 0.734 0.999 0.343", "H -1.974 2.314 0.195"], "held point 1": ["F 1.240 -0.937 -2.437", "Ge 0.417 -1.613 -0.921", "Si 1.951 -0.973 0.813", "Si -1.802 -0.753 -1.231", "H 0.481 -3.131 -1.205", "O 1.250 1.809 -2.162", "O -1.457 0.992 1.884", "O 0.205 2.517 0.295", "O -0.875 -1.682 2.286", "H 3.210 -0.569 0.131", "H 2.224 -2.149 1.673", "H 1.453 0.156 1.625", "H -2.724 -1.345 -0.233", "H -2.227 -1.155 -2.597", "H -1.807 0.723 -1.130", "H 1.278 0.850 -2.354", "H 0.706 2.188 -2.869", "H -0.842 1.506 1.304", "H -1.465 1.471 2.726", "H 0.561 2.209 -0.575", "H 0.989 2.766 0.807", "H -1.678 -2.152 2.021", "H -1.088 -0.728 2.150"], "intermediate 1": ["F -1.103 2.042 1.072", "Ge -0.317 1.063 -0.352", "Si -1.709 -0.883 -0.279", "Si -0.557 2.606 -2.163", "H 1.080 0.968 0.277", "O 1.371 -1.445 2.224", "O -0.518 0.374 3.151", "O 0.954 -0.250 -2.069", "O 2.147 -1.972 -0.365", "H -2.828 -0.665 0.673", "H -2.266 -1.124 -1.635", "H -0.933 -2.075 0.142", "H 0.767 3.168 -2.534", "H -1.130 1.896 -3.334", "H -1.466 3.715 -1.773", "H 1.103 -2.279 2.640", "H 1.850 -1.747 0.552", "H -0.789 1.047 2.490", "H 0.679 -0.795 2.498", "H 0.470 -0.750 -2.745", "H -1.339 -0.084 3.389", "H 1.423 -0.926 -1.511", "H 3.112 -1.882 -0.347"], "saddle 1": ["F -2.032 -1.086 -1.697", "Ge -0.248 -0.490 -1.229", "Si -1.113 1.688 -0.718", "Si 0.792 -1.193 -3.269", "H 1.455 -0.082 -0.659", "O 2.100 0.526 1.393", "O -1.756 -0.910 2.243", "O 0.051 0.991 2.826", "O -0.312 -1.759 0.122", "H -2.158 1.567 0.331", "H -1.736 2.256 -1.942", "H -0.053 2.615 -0.247", "H 1.665 -2.361 -2.981", "H 1.640 -0.078 -3.767", "H -0.186 -1.569 -4.322", "H 2.580 1.367 1.292", "H 1.751 0.216 0.337", "H -1.298 -1.267 1.436", "H -2.579 -0.519 1.914", "H -0.653 0.302 2.659", "H 1.263 0.717 1.980", "H 0.562 -1.857 0.529", "H 0.263 0.926 3.770"], "the products' complex": ["F 2.684 -0.974 -1.563", "Ge 1.447 -0.129 -0.528", "Si 2.416 2.021 -0.059", "Si 0.783 -1.812 1.064", "H 1.814 0.750 3.003", "O 0.119 0.207 -1.712", "O -1.705 -1.796 -1.835", "O -3.147 -0.577 0.152", "O -1.818 1.761 -0.448", "H 2.827 2.621 -1.353", "H 1.392 2.866 0.598", "H 3.592 1.846 0.826", "H 0.446 -3.047 0.315", "H -0.398 -1.319 1.809", "H 1.913 -2.063 1.989", "H -0.494 -0.569 -1.821", "H -1.087 1.303 -0.927", "H -1.389 -2.665 -1.546", "H -2.284 -1.467 -1.102", "H -4.089 -0.467 -0.045", "H -2.746 0.315 0.006", "H -1.387 2.186 0.310", "H 1.111 1.008 2.866"]}, "run_times": ["search by a learned potential (OrbMol-v2) plus a model of solvation, 4 runs (11 to 23 atoms): 16 to 1,511 s each on 16 vCPUs (AMD EPYC).", "convergence of saddles, with the descents to their ends, by B3LYP-D4 in C-PCM water, in PySCF, 5 runs (23 atoms): 355 to 1,263 s each on 8 vCPUs (AMD EPYC).", "relaxation of the lowest candidates by B3LYP-D4 in C-PCM water, in PySCF, 3 runs (23 atoms): 272 to 566 s each on 8 vCPUs (AMD EPYC).", "vibrations by B3LYP-D4 in C-PCM water, in PySCF, 5 runs (23 atoms): 451 to 651 s each on 16 vCPUs (AMD EPYC, Intel Xeon).", "def2-TZVPD single points in PySCF, in four functionals in SMD water, and in ωB97M-V also in C-PCM and a vacuum, 11 runs (2 to 23 atoms): 5 to 902 s each on 4 vCPUs (AMD EPYC, Intel Xeon).", "relaxation of the lowest candidates by B3LYP-D4 in C-PCM water, in PySCF, 5 runs (2 to 12 atoms): 12 to 133 s each on 4 vCPUs (AMD EPYC).", "vibrations by B3LYP-D4 in C-PCM water, in PySCF, 5 runs (2 to 12 atoms): 4 to 341 s each on 4 vCPUs (AMD EPYC, Intel Xeon).", "search by a learned potential (OrbMol-v2) plus a model of solvation, 2 runs (2 to 3 atoms): 10 to 13 s each on 4 vCPUs (AMD EPYC)."]}